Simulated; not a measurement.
{"formula": "Al6Ge5", "space_group": "R-3c", "property": "vacancy", "of": {"defect": "Al vacancy", "charge": 0}, "method": {"name": "r²SCAN supercell, relaxed in a fixed cell", "program": "dft", "known_error": "In 25 pure metals the vacancy's energy was 0.3 eV from the measured one on average and up to 1.1 eV off, and five vacancies other than O's in compounds with a gap were 0.2 to 1.1 eV too low; no alloy or metallic compound was checked, and of magnetic compounds only two oxides, whose O vacancies were 0.3 and 0.9 eV too high."}, "notes": ["It is in a supercell of 66 atoms that repeats every 11.5 Å.", "This functional tends to spread holes that may really be localised, with a distortion and a deep level, and no starting structure was made to localise one.", "Only the neutral defect was calculated, though in a crystal with a gap a charged one may cost less."], "caution": "Some of these results are doubtful; see the notes after them.", "values": {"formation_energy_with_its_atom_put_in_its_element_eV": 1.53, "the_same_with_no_atom_moved_eV": 2.1, "element_as": "fcc Al (space group Fm-3m)", "change_of_net_moment_muB": null}, "structure": {"cell": {"a": 11.456, "c": 11.665}, "sites": [["Al", "36f", 0.0763, 0.2388, 0.4091], ["Ge", "12c", 0, 0, 0.1435], ["Ge", "18e", 0.3498, 0, 0.25]], "relaxed_in": "r²SCAN", "starting_structure": "a calculated one from the Materials Project"}, "ground_state": {"method": "r²SCAN", "program": "dft", "energy_above_hull_meV_per_atom": 47, "magnetic_order": "none"}, "notes_on_the_results": {"notes": ["Relaxing moves the nearest atoms: 4 Ge by between 0.07 Å inwards and 0.54 Å outwards; 1 Al by 0.29 Å inwards. The only distance that shortens by 0.4 Å or more, to under 3.6 Å, is Ge–Ge, from 3.79 to 3.25 Å.", "It has no moment in this cell, where both spins share an odd number of electrons equally, though a lone vacancy would have at least one unpaired. The crystal's gap in r²SCAN is 0.68 eV, and the vacancy leaves 2.0 empty states in it, about 0.4 eV above the valence band, and 1.0 holes in the valence band or near it. Electrons or holes crowd the band of so small a cell, and an estimate of that, 0.04 eV, has been taken off the energy.", "A learned potential (PET-OMat) gave DFT its first guess, and found no other low minimum by pushing the atoms around this vacancy. From the undistorted crystal, DFT reached the same energy.", "The crystal lies above a mixture that has elemental Al, so Al's chemical potential in it may be above the element's, which would raise the energy by as much.", "The remaining notes are on the crystal's structure and ground state.", "At its size, the gap in r²SCAN is typically 20 to 40% too narrow, by our tests, and can be under half the real one."]}, "run_times": {"this_property": ["The learned potential PET-OMat, relaxations of a supercell with a vacancy (65 atoms, 1 defect position): 57 s on 16 vCPUs (AMD EPYC).", "r²SCAN relaxation in a fixed cell, 3 runs (9 k-points): from 31 s (66 atoms, 5 steps) to 64 s (65 atoms, 6 steps) on 16 vCPUs (AMD EPYC), summing to 2.4 min.", "r²SCAN single point, 7 runs: from 8 s (22 atoms, 144 k-points) to 72 s (65 atoms, 9 k-points, spin-polarised) on 16 vCPUs (AMD EPYC), summing to 6.2 min.", "r²SCAN single point (22 atoms, 27 k-points): 9 s on 4 vCPUs (AMD EPYC).", "Together these used 2.6 vCPU-hours.", "Its runs, timed or not, include those on the perfect crystal, but not any shared ones behind its element's energy."]}}